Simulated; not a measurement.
{"formula": "La2Au3Ga4Sn", "space_group": "P-4m2", "property": "orbital make-up of the electronic states", "method": {"name": "r²SCAN, with Löwdin's projections of the states", "program": "our DFT code", "known_error": "In our tests on 61 crystals, our DFT code and VASP agreed within 0.05 eV on a centre and 1 point on a share nine times in ten, but another choice of orbitals often changes a share by 10 to 60% of itself, and typically moves a centre by 0.1 eV, or by 0.3 for an early metal's d and 0.7 for a metal's p."}, "notes": ["Our DFT code projects the states on free atoms' orbitals, made orthogonal by Löwdin's method, and our own script averages over energy, so counts and shares are approximate.", "A shell's centre is the mean energy of the middle 80% of its filled states, over all its element's atoms, and its marks are the means around their 10% and 90% points. Its count includes its share of the bonds, so a formally empty shell has one too.", "Energies are from the Fermi level, and states are counted down to −12 eV, or −17 for La 5d, Ga 4s, Ga 4p, Sn 5s and Sn 5p. A shell may have gaps between its marks, so its centre is a mean and needn't be a level. Weight in a distant band can pull a mark far out, and the centre too.", "Densities of states are of both spins, and are converged to about 5%, except beside narrow peaks and in dips. Those at the Fermi level are averaged over about 0.1 eV, so beside a steep edge they take in its tail.", "The rest of the states lies in shells that aren't named, such as most elements' outer s, or in no orbital, as between the atoms. Most metals' empty p shells aren't projected on, so their neighbours' counts and shares take in part of that weight.", "The d shell of La is wide enough to take in part of the neighbours' states, so its weight in the filled states and at the Fermi level can be too high.", "The f shell of La is empty in the free atom, so its count is mixed in from other states, and its weight in the filled states and at the Fermi level depends much on the projection.", "These states are calculated without spin–orbit coupling, which would split Au 5d and Sn 5p."], "values": {"filled_shells": {"La 5d": {"electrons_per_atom": 2.1, "centre_eV": -2.49, "lower_mark_eV": -7.2, "upper_mark_eV": -0.4}, "La 4f": {"electrons_per_atom": 0.2, "centre_eV": -1.8, "lower_mark_eV": -5.6, "upper_mark_eV": -0.2}, "Au 5d": {"electrons_per_atom": 9.5, "centre_eV": -5.3, "lower_mark_eV": -6.4, "upper_mark_eV": -3.9}, "Ga 4s": {"electrons_per_atom": 1.2, "centre_eV": -6.64, "lower_mark_eV": -9.6, "upper_mark_eV": -2.0}, "Ga 4p": {"electrons_per_atom": 2.3, "centre_eV": -3.26, "lower_mark_eV": -7.4, "upper_mark_eV": -0.6}, "Sn 5s": {"electrons_per_atom": 1.3, "centre_eV": -7.95, "lower_mark_eV": -10.5, "upper_mark_eV": -2.7}, "Sn 5p": {"electrons_per_atom": 2.6, "centre_eV": -3.91, "lower_mark_eV": -8.1, "upper_mark_eV": -1.1}}, "states_at_the_fermi_level_per_eV_per_atom": 0.34, "mean_states_per_eV_per_atom_in_ranges_from_the_fermi_level": {"−1.5 to 0 eV": 0.47, "−0.3 to 0 eV": 0.35, "0 to 0.3 eV": 0.36, "0 to 1.5 eV": 0.39}, "shares_at_the_fermi_level_percent": {"La 5d": 36, "Ga 4p": 31, "Au 5d": 7, "La 4f": 6, "Sn 5p": 5, "Ga 4s": 5, "Sn 5s": 1, "the rest": 9}, "states_at_the_fermi_level_per_eV_per_atom_of_its_element": {"La 5d": 0.62, "La 4f": 0.097, "Au 5d": 0.08, "Ga 4s": 0.044, "Ga 4p": 0.26, "Sn 5s": 0.043, "Sn 5p": 0.18}}, "structure": {"cell": {"a": 4.432, "c": 10.909}, "sites": [["La", "2g", 0, 0.5, 0.2603], ["Au", "1a", 0, 0, 0], ["Au", "2g", 0, 0.5, 0.6242], ["Ga", "1c", 0.5, 0.5, 0.5], ["Ga", "1d", 0, 0, 0.5], ["Ga", "2g", 0, 0.5, 0.8526], ["Sn", "1b", 0.5, 0.5, 0]], "relaxed_in": "r²SCAN", "starting_structure": "a calculated one from the Alexandria database"}, "ground_state": {"method": "r²SCAN", "program": "our DFT code", "energy_above_hull_meV_per_atom": 15, "magnetic_order": "none"}, "notes_on_the_results": {"notes": ["Within 1.5 eV of the Fermi level the density of states, per eV and atom and averaged over about 0.1 eV, is highest (1.02) at the upper end of that range. Within 1.5 eV of the Fermi level it is lowest (0.18) at +1.00 eV."]}, "run_times": {"this_property": ["Our DFT code, r²SCAN single point with density of states (10 atoms, 256 k-points, 1,350-point k-mesh for the density of states): 45 s on 16 vCPUs (AMD EPYC)."]}}